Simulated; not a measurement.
{"material": "amorphous Sn₅₆Hf₂₃Al₂₁ oxide", "nominal_atomic_percent": {"Al": 7.25, "Hf": 7.94, "O": 65.46, "Sn": 19.34}, "how_its_cells_were_made": "The learned potential PET-MAD-S 1.6 cooled 6 melts of about 100 atoms (starting temperature 3400 to 4300 K) at 75 to 95 K/ps, with its pressure corrected to DFT's, to 45% of their starting temperature, and then to 300 K in a few ps. VASP, in r²SCAN+rVV10 without spin, then relaxed each glass's atoms and volume at 0 K. Springs kept the hot anions from pairing. So fast a quench leaves more disorder than a real glass has, and the composition may really crystallise or unmix.", "cell": "Number 3 of 6. One cell's values scatter about the glass's.", "atoms_in_the_cell": {"Al": 8, "Hf": 8, "O": 66, "Sn": 19}, "structure": {"method": "A learned potential's quench, last relaxed in r²SCAN+rVV10 by our DFT code.", "cubic_cell_side_angstrom": 10.82, "positions_angstrom": {"Al": [[5.42, 1.54, 10.22], [4.67, 3.26, 1.98], [7.54, 10.27, 2.17], [5.69, 5.36, 6.56], [3.29, 3.84, 6.17], [9.87, 4.78, 2.46], [8.01, 2.62, 9.31], [7.82, 7.49, 7.52]], "Hf": [[5.75, 5.03, 9.96], [0.34, 6.8, 5.97], [4.16, 10.05, 2.75], [10.77, 3.24, 9.92], [1.91, 4.9, 3.12], [8.46, 9.96, 9.88], [7.55, 6.57, 4.31], [9.64, 1.6, 1.78]], "O": [[2.6, 6.25, 1.56], [6.31, 0.01, 10.07], [0.81, 1.09, 5.94], [4.11, 8.03, 3.06], [9.02, 6.29, 2.37], [4.53, 1.86, 8.72], [2.74, 10.04, 4.53], [9.36, 8.03, 10.55], [7.87, 4.49, 4.81], [2.52, 0.73, 10.07], [7.57, 5.59, 10.35], [1.78, 6.56, 4.53], [10.62, 10.16, 3.12], [9.47, 7.1, 4.79], [8.78, 10.79, 0.89], [0.42, 1.76, 8.55], [2.21, 3.63, 4.81], [0.42, 8.81, 5.7], [10.15, 9.77, 8.69], [5.07, 3.71, 6.23], [7.12, 3.07, 7.7], [8.48, 0.92, 8.7], [9.26, 3.76, 8.68], [3.94, 5.39, 3.51], [7.23, 8.52, 8.89], [5.74, 3.02, 3.24], [0.01, 4.68, 3.91], [6.8, 1.43, 5.38], [5.7, 6.41, 5.13], [0.46, 1.75, 0.66], [5.45, 7.01, 0.11], [3.47, 5.67, 9.62], [6.58, 6.65, 2.52], [9.39, 2.41, 6.05], [0.5, 4.66, 1.44], [3.56, 5.62, 6.39], [2.28, 3.42, 7.5], [2.51, 10.38, 7.84], [2.02, 3.42, 10.33], [7.87, 9.16, 3.61], [2.91, 3.34, 2.22], [10.58, 4.8, 6.43], [5.73, 10.61, 7.1], [4.45, 1.93, 0.8], [3.69, 1.42, 6.28], [0.24, 2.02, 3.46], [5.16, 9.95, 4.63], [8.83, 3.37, 2.5], [3.96, 9.49, 0.6], [7.22, 8.88, 0.82], [1.45, 7.11, 7.72], [0.22, 5.53, 9.72], [1.46, 8.12, 10.28], [7.36, 8.23, 5.98], [8.16, 0.94, 3.11], [3.79, 8.16, 6.39], [7.48, 5.8, 6.92], [2.54, 0.49, 2.37], [5.4, 6.04, 8.18], [5.86, 10.69, 2.18], [9.08, 2.58, 0.0], [4.13, 8.57, 8.95], [8.93, 10.44, 5.92], [4.99, 4.66, 0.97], [6.46, 2.99, 10.15], [9.57, 7.2, 7.59]], "Sn": [[4.64, 6.46, 1.89], [8.67, 4.18, 6.81], [3.83, 10.17, 6.24], [2.5, 1.6, 8.14], [1.88, 5.42, 10.76], [2.4, 1.9, 0.91], [0.31, 3.12, 5.26], [6.94, 10.15, 5.47], [5.63, 1.89, 6.97], [3.46, 6.86, 8.02], [7.48, 2.66, 3.92], [9.7, 9.12, 4.53], [7.94, 6.99, 0.86], [1.24, 0.36, 4.01], [2.63, 9.6, 9.83], [10.73, 7.57, 9.14], [3.76, 6.97, 4.78], [5.62, 8.93, 10.29], [10.03, 0.62, 7.33]]}}, "density": {"method": "The volume that VASP's r²SCAN+rVV10 gave after the learned potential's quench.", "known_error": "It was 4% from the measured density (root mean square) in 45 oxide glasses and dense films.", "g_per_cm3": 6.5}, "thermal_conductivity": {"method": "Calculated by the harmonic theory of Allen and Feldman, in r²SCAN+rVV10 without spin, by our plane-wave PAW DFT code. That relaxed the cell's atoms again at its volume, to 0.003 eV/Å, and found its force constants by perturbation theory, at 500 eV and Γ. They were interpolated to 4×4×4 wavevectors, with the long-ranged forces of the Born charges. A mode's diffusivity sums its couplings to the others by the heat flux, and we gave that sum's delta function a Gaussian's standard deviation of 1.2 meV, which is four spacings of the lower half of the modes. The modes have Bose–Einstein statistics, and the structure is frozen at every temperature. Anharmonicity, the long free paths of sound waves, any electrons' heat and a film's interfaces are left out.", "known_error": "It usually reads low, and it failed its check on films. For about 55 bulk oxide glasses at room temperature, it gave a median 0.8 of the measured value, and 0.65 to 1.1 for eight in ten. About a quarter of those were measured as diffusivities, which we multiplied by our own heat capacities. For 19 oxide and nitride films the median was 0.8 too, but that range was 0.5 to 1.6, and it predicted the changes between one laboratory's films no better than assuming none. In–Zn and In–Ga–Zn oxides read 0.45 to 0.75, and no oxide of Hf or Zr could be checked. Other temperatures are nearly unchecked, and the cold values can be much lower still, as Si₃N₄'s was at 100 K.", "at_300_k_w_per_m_k": 0.76, "along_x_y_and_z_at_300_k_w_per_m_k": [0.798, 0.703, 0.779], "by_temperature_w_per_m_k": {"100 K": 0.379, "150 K": 0.522, "200 K": 0.627, "250 K": 0.704, "300 K": 0.76, "400 K": 0.83, "500 K": 0.87, "600 K": 0.894}}, "dielectric_response": {"method": "Perturbation theory in r²SCAN+rVV10 by our DFT code, on a shifted 2×2×2 mesh, with the ions' part from the harmonic modes at Γ. One soft mode can dominate that part in a cell.", "known_error": "These weren't themselves checked against measurements. In 356 oxide cells both constants were a median 2% above those of a method in VASP, whose static constant erred by about 25% against measured oxides. That one was 1.6 to 1.8 times too high for five of nine films with much La or Zr, and only 0.4 to 0.6 of the four highest measured constants, those of Nb₂O₅, SrTa₂O₆, LaLuO₃ and a bismuth borate.", "electronic_dielectric_constant": 3.83, "static_dielectric_constant": 12.9, "mean_born_charges_e": {"Al": 2.96, "Hf": 4.81, "O": -2.1, "Sn": 4.02}}, "run_times": ["r²SCAN+rVV10 relaxation, perturbation theory with a field and Allen–Feldman sums in our DFT code (101 atoms): 650 s on 16 vCPUs (AMD EPYC)."]}